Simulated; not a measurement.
{"formula": "Ga4Sb3As", "space_group": "I-42m", "property": "surface energy and band edges", "of": {"face": "(1 0 1)", "termination": "half a plane of As, with Ga at 0.62 Å beneath it as cut"}, "method": {"name": "r²SCAN+rVV10 on a slab, with HSE06 for the band edges that are marked so", "program": "dft", "known_error": "In our tests on ten faces, ionisation energies were on average 0.4 eV off in HSE06 and 0.8 in r²SCAN, and up to 1.1 and 1.7 too low (MgO), and seven faces' affinities 0.3 and 0.4 eV off on average, and up to 0.9 and 1.2; the surface energy is untested."}, "notes": ["The cut leaves half of one plane on each side, and a face that ends in a whole plane can have very different values.", "The cut breaks 5.0 Ga–As (2.47 Å) and 5.0 Ga–Sb (2.63 Å) bonds per nm², for the two new faces together.", "The slab is bare and stoichiometric. A learned potential (PET-OMat) chose its cut and starting positions, from which r²SCAN+rVV10 relaxed it, with its middle held. A reconstruction may have been missed.", "The remaining notes are on the crystal's structure and ground state.", "Without spin–orbit coupling, a narrow gap in r²SCAN+rVV10 of a compound of Sb, Te, Hg or Tl can be too wide as well as too narrow.", "With spin–orbit coupling a gap in r²SCAN+rVV10 is usually too narrow, so it needn't be nearer the real one than the gap without."], "caution": "Some of these results are doubtful; see the notes after them.", "structure": {"cell": {"a": 5.991, "c": 11.97}, "sites": [["Ga", "8i", 0.2371, 0.2371, 0.3794], ["Sb", "2a", 0, 0, 0], ["Sb", "4d", 0, 0.5, 0.25], ["As", "2b", 0, 0, 0.5]], "relaxed_in": "r²SCAN+rVV10", "starting_structure": "a calculated one from the Open Quantum Materials Database", "slab": {"atoms": 64, "thickness_A": 21.4, "surface_cell": {"a": 5.99, "b": 13.39, "gamma": 90.0}}}, "values": {"surface_energy_J_per_m2": 0.92, "ionisation_energy_eV": 4.68, "electron_affinity_eV": 4.16, "ionisation_energy_hse06_eV": 4.79, "electron_affinity_hse06_eV": 3.91, "gap_at_face_eV": 0.51, "tensile_surface_stress_averaged_over_directions_N_per_m": 1.5, "outer_atoms_move_out_from_slab_middle_A": {"As": -0.26}}, "ground_state": {"method": "r²SCAN+rVV10", "program": "dft", "energy_above_hull_meV_per_atom": 15, "magnetic_order": "none"}, "notes_on_the_results": {"notes": ["Relaxing moves Ga atoms by up to 1.6 Å, so the values are of a face that has rearranged, and may no longer end as it was cut.", "The values leave out spin–orbit coupling, which takes the crystal's gap from 0.51 to 0.32 eV, and can move both band edges.", "Another cut of this face gives 0.84 J/m²."]}, "run_times": {"this_property": ["The learned potential PET-OMat, first guess at the structure, which DFT may not use (8 atoms): 6 s on 4 vCPUs (AMD EPYC).", "The learned potential PET-OMat, screening and relaxations of candidate slabs, 4 runs (at most 128 atoms): from 31 s (1 face) to 4.4 min (13 faces) on 16 vCPUs, summing to 7.5 min.", "r²SCAN+rVV10 single point, 14 runs: from 20 s (16 atoms, 90 k-points) to 81 s (40 atoms, 64 k-points, cell with vacuum) on 16 vCPUs (AMD EPYC), summing to 12 min.", "r²SCAN+rVV10 single point, 4 runs: from 10 s (8 atoms, 128 k-points) to 56 s (16 atoms, 105 k-points) on 4 vCPUs, summing to 2.1 min.", "r²SCAN+rVV10 relaxation in a fixed cell (24 atoms, 16 k-points, cell with vacuum, 4 steps): 5 s on one H100 GPU.", "r²SCAN+rVV10 relaxation in a fixed cell, 7 runs (cell with vacuum): from 62 s (40 atoms, 16 k-points, 5 steps) to 2.0 min (64 atoms, 8 k-points, 7 steps) on 16 vCPUs (AMD EPYC), summing to 12 min.", "r²SCAN+rVV10 single point with band energies, 4 runs (cell with vacuum): from 75 s (40 atoms, 16 k-points, bands at 13 k-points) to 3.5 min (64 atoms, 15 k-points, bands at 18 k-points) on 16 vCPUs (AMD EPYC), summing to 11 min.", "r²SCAN+rVV10 single point with band energies, 2 runs (8 atoms, bands at 1 k-point): 9 s (5×5×5 k-mesh) and 10 s (75 k-points) on 4 vCPUs (AMD EPYC).", "HSE06 single point with band energies (8 atoms, 75 k-points, bands at 1 k-point): 23 s on 16 vCPUs (AMD EPYC).", "HSE06 single point (24 atoms, 9 k-points, cell with vacuum): 15 min on 16 vCPUs (AMD EPYC).", "HSE06 single point, 3 runs (48 atoms, 6 k-points, cell with vacuum): 34 to 50 min each on 32 vCPUs (AMD EPYC), summing to 2.1 h.", "Together these used 84 vCPU-hours and 5 s of an H100.", "These runs were for 4 cuts of its faces together."]}}